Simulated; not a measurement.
{"formula": "GaV4Se8", "space_group": "F-43m", "property": "Bader charges", "method": {"name": "r²SCAN, with Bader's analysis of the density", "program": "our DFT code", "known_error": "In our tests on over 100 crystals, our DFT code's and VASP's mean charges of an element differed by 0.01 e in the median, and by about 0.3 e at most, in perchlorates, where our DFT code's match a calculation with all the electrons."}, "notes": ["A Bader charge is not an oxidation state: in a salt it's usually smaller, and in an alloy it also counts how the atoms share the space.", "Our own script averages the atoms' charges, and gives any maximum of the density on a bond between two like atoms of a non-metal or metalloid to those atoms.", "Electrons between the atoms, as in an electride, count as an atom's unless the density has a maximum there.", "The remaining notes are on the crystal's structure and ground state.", "r²SCAN can give a metal moments that are too large, or that the real one lacks, and can choose the wrong order."], "caution": "The crystal's structure or ground state is in some doubt; see the notes after the results.", "values": {"mean_charges_e": {"Ga": 1.05, "V": 1.35, "Se": -0.8}, "mean_basin_volumes_Å3": {"Ga": 14.6, "V": 10.3, "Se": 26.2}}, "structure": {"cell": {"a": 10.202}, "sites": [["Ga", "4a", 0, 0, 0], ["V", "16e", 0.396, 0.396, 0.396], ["Se", "16e", 0.1365, 0.1365, 0.1365], ["Se", "16e", 0.6307, 0.6307, 0.6307]], "relaxed_in": "r²SCAN", "starting_structure": "a measured one from the Crystallography Open Database"}, "ground_state": {"method": "r²SCAN", "program": "our DFT code", "energy_above_hull_meV_per_atom": 1, "magnetic_order": "ferromagnetic"}, "notes_on_the_results": {"notes": ["The remaining notes are on the crystal's structure and ground state.", "The V ions lie on a symmetry axis and, by a rough count from the net moment, may have their d level partly filled, and no run started from a Jahn–Teller distortion that alternates from ion to ion. So r²SCAN could have missed a gap that needs such a distortion, or an order of the orbitals or charges.", "The ground state's bands, in r²SCAN, touch or overlap only slightly, and that functional can close a real gap."]}, "run_times": {"this_property": ["Our DFT code, r²SCAN single point with Bader charges (13 atoms, 432 k-points, spin-polarised): 26 s on 16 vCPUs (AMD EPYC)."]}}